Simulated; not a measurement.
{"formula": "HfRuP", "space_group": "P-62m", "property": "surface energy and work function", "of": {"face": "(1 0 -1 0)", "terminations": ["Ru, with P at 0.48 Å beneath it as cut", "HfRuP, with Ru at 1.36 Å beneath it as cut"]}, "method": {"name": "r²SCAN on a slab", "program": "dft", "known_error": "In our r²SCAN tests, work functions were 0.2 eV too low on average and up to 0.7 (37 faces of 16 crystals), and five elements' mean surface energies within 21% of measurement; compounds' are untested."}, "notes": ["The surface stress is rough: in our test on one face of a metal, it went from 0.8 to 1.9 N/m with the mesh and the thickness.", "The slab's two sides differ, so its energy and stress are their means, and any pair of numbers is in the order of the terminations.", "The slab is bare and stoichiometric. A learned potential (PET-OMat) chose its cut and starting positions, from which r²SCAN relaxed it, with its middle held. A reconstruction may have been missed, and no other thickness was tried.", "The values leave out spin–orbit coupling."], "caution": "The crystal's structure or ground state is in some doubt; see the notes after the results.", "values": {"mean_surface_energy_J_per_m2": 2.18, "work_function_eV": [4.04, 4.35], "mean_tensile_surface_stress_averaged_over_directions_N_per_m": 3.1, "outer_atoms_move_out_from_slab_middle_A": [{"Ru": -0.2}, {"Hf": -0.1, "Ru": -0.18, "P": 0.08}]}, "structure": {"cell": {"a": 6.396, "c": 3.781}, "sites": [["Hf", "3f", 0.4166, 0, 0], ["Ru", "3g", 0.7536, 0, 0.5], ["P", "1a", 0, 0, 0], ["P", "2d", "1/3", "2/3", 0.5]], "relaxed_in": "r²SCAN", "starting_structure": "a calculated one from the Materials Project", "slab": {"atoms": 27, "thickness_A": 16.6, "surface_cell": {"a": 3.78, "b": 6.4, "gamma": 90.0}}}, "ground_state": {"method": "r²SCAN", "program": "dft", "energy_above_hull_meV_per_atom": 14, "magnetic_order": "none"}, "notes_on_the_results": {"notes": ["The cut breaks 16.5 Hf–Ru (2.99 Å), 12.4 Hf–P (2.66 to 2.70 Å), 12.4 Ru–P (2.46 Å), 8.3 Hf–Hf (3.33 Å) and 8.3 Ru–Ru (2.73 Å) bonds per nm², for the two new faces together.", "Another cut of this face gives 2.19 J/m², as the mean of its two sides.", "The remaining notes are on the crystal's structure and ground state.", "The crystal lies 14 meV per atom above another structure of this formula, one built by analogy with a form of ZrRuP, in space group Pnma."]}, "run_times": {"this_property": ["The learned potential PET-OMat, first guess at the structure, which DFT may not use (9 atoms): 7 s on 4 vCPUs (Intel Xeon).", "The learned potential PET-OMat, screening and relaxations of candidate slabs, 3 runs (at most 112 atoms): from 30 s (1 face) to 5.5 min (11 faces) on 16 vCPUs (AMD EPYC), summing to 7.2 min.", "r²SCAN relaxation in a fixed cell, 4 runs (cell with vacuum): from 28 s (27 atoms, 36 k-points, 6 steps) to 2.4 min (54 atoms, 25 k-points, 6 steps) on 16 vCPUs (AMD EPYC), summing to 6.1 min.", "r²SCAN single point, 5 runs: from 32 s (27 atoms, 81 k-points, cell with vacuum) to 2.0 min (54 atoms, 64 k-points, cell with vacuum) on 16 vCPUs (AMD EPYC), summing to 5.7 min.", "r²SCAN single point, 3 runs (9 atoms): from 33 s (1,458 k-points) to 2.0 min (1,728 k-points) on 4 vCPUs (AMD EPYC), summing to 4.3 min.", "Together these used 5.4 vCPU-hours.", "These runs were for 4 cuts of its faces together."]}}